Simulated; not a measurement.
{"formula": "CsHg2AuBr8", "space_group": "P-1", "property": "Mössbauer parameters", "of": {"nucleus": "197Au"}, "method": {"name": "r²SCAN+rVV10", "program": "dft", "known_error": "Those of linear gold(I) were 11 to 38% too small, and those of square-planar gold(III) up to 1.9 mm/s off, most of all where the measured one is near zero."}, "notes": ["Spin–orbit coupling is left out, which can move the gradients at and beside Hg and Au. In our tests it moved some heavy elements' by next to nothing, and Bi's in Bi₂Se₃ by over half.", "The remaining notes are on the crystal's structure and ground state.", "In our tests on compounds of Rh, Ir, Pd, Pt or Au with oxygen or a halogen, the gap in r²SCAN+rVV10 was typically 30 to 50% narrower than HSE06's, which may itself be too wide."], "caution": "The crystal's structure or ground state is in some doubt; see the notes after the results.", "values": {"sites": {"Au": {"isomer_shift_mm_per_s": null, "quadrupole_splitting_mm_per_s": -0.61, "Vzz_1e21_V_per_m2": -5.74, "asymmetry": 0.22, "Vzz_axis": "at 89° to its shortest bond (to Br)"}}}, "structure": {"cell": {"a": 7.064, "b": 7.151, "c": 9.448, "alpha": 83.54, "beta": 75, "gamma": 64.19}, "sites": [["Cs", "1a", 0, 0, 0], ["Hg", "2i", 0.4451, 0.4918, 0.7138], ["Au", "1b", 0, 0, 0.5], ["Br", "2i", -0.0727, 0.7839, 0.7098], ["Br", "2i", 0.0556, 0.7278, 0.3361], ["Br", "2i", 0.3526, 0.3231, 0.9477], ["Br", "2i", 0.4913, 0.2442, 0.4657]], "relaxed_in": "r²SCAN+rVV10", "starting_structure": "a calculated one from the Alexandria database"}, "ground_state": {"method": "r²SCAN+rVV10", "program": "dft", "energy_above_hull_meV_per_atom": 50, "magnetic_order": "none"}, "notes_on_the_results": {"notes": ["The parameters are for atoms at rest. Velocities are for the γ ray of 77.3 keV. The splitting has the sign of eQVzz, for the ground level's tabulated quadrupole moment Q of +547 mb (Stone, IAEA, INDC(NDS)-0833, 2021).", "At Au the isomer shift comes out as +0.13 mm/s.", "By Löwdin's projections in the DFT code, Au's d orbitals hold 9.36 electrons, and dxy + dx²−y² − (dxz + dyz)/2 − dz² is −0.52, with z along the axis of Vzz. These counts move charge from anions to cations, so they compare only between sites with like neighbours, and to about 0.03 electron. A positive imbalance makes Vzz more positive, but uneven p orbitals, which aren't counted, often outweigh it.", "The isomer shift is against a source in Pt, from the density at the nucleus by a straight line that is fitted to the measured shifts of 12 sites. It misses those by nearly a fifth of their range, so the shift isn't given as a value.", "The remaining notes are on the crystal's structure and ground state.", "The crystal's relaxation moved far from the starting structure.", "The crystal's strongest bonds, judged by their lengths, formed layers before its relaxation, and now form a three-dimensional network."]}, "run_times": {"this_property": ["r²SCAN+rVV10 single point with electric field gradients (12 atoms, 120 k-points): 47 s on 4 vCPUs (Intel Xeon).", "r²SCAN+rVV10 single point (12 atoms, 120 k-points): 26 s on 16 vCPUs (Intel Xeon).", "Together these used 10 vCPU-minutes."]}}